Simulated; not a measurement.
{"formula": "ZrS2", "space_group": "P-3m1", "property": "relaxed structure and ground state", "method": {"name": "vdW-DF-cx", "program": "VASP 6.6.1", "in_general": "The crystal is relaxed with density functional theory in VASP, a plane-wave PAW code, using vdW-DF-cx, a nonlocal van der Waals functional, with spin. DFT starts from a learned potential's guess (PET-MAD or PET-OMat) where that lies near the starting structure, and from the starting structure too where the guess goes far. A few collinear magnetic orders are tried wherever a moment survives, and the relaxation keeps the starting symmetry unless such an order lowers it. All this is at 0 K, for perfectly ordered crystals, without zero-point energy, spin–orbit coupling or a Hubbard U. VASP gives the energies, forces and stresses, and our own optimiser moves the atoms and the cell, with the stress corrected for the finite cutoff."}, "structure": {"cell": {"a": 3.635, "c": 5.79}, "sites": [["Zr", "1a", 0, 0, 0], ["S", "2d", "1/3", "2/3", 0.2525]], "relaxed_in": "vdW-DF-cx", "starting_structure": "a calculated one from the Materials Project", "before_relaxation": {"space_group": "P-3m1", "cell": {"a": 3.691, "c": 6.041}, "sites": [["Zr", "1a", 0, 0, 0], ["S", "2d", "1/3", "2/3", 0.2379]]}}, "values": {"volume_Å3_per_atom": 22.09, "density_g_per_cm3": 3.89, "formation_energy_eV_per_atom": -1.624, "band_gap_eV": 0.7, "least_direct_gap_eV": 1.46, "magnetic_order": "none"}, "notes_on_the_results": {"notes": ["Relaxed ZrS₂: space group P-3m1, 3 atoms in the primitive cell, 22.09 Å³ per atom, 3.89 g/cm³", "Neighbours: Zr has 6 S at 2.56 Å [ZrS₆ octahedron]. S has 3 Zr at 2.56 Å. The shortest Zr–Zr distance is 3.64 Å.", "The strongest bonds, judged by their lengths, form layers, and the shortest contact between those is S–S at 3.55 Å.", "Formation energy: −1.624 eV per atom, from hcp Zr (space group P6_3/mmc) and orthorhombic S₈ (space group Fddd).", "Magnetism: no moments survive from a start with parallel spins.", "Band gap (vdW-DF-cx): 0.70 eV, indirect, from a point near k = (0.05, 0, 0) to L. The least direct gap is 1.46 eV, at Γ. Here k is in the reciprocal axes of the conventional cell."]}, "run_times": {"this_calculation": ["VASP, vdW-DF-cx single point, 2 runs (3 atoms): 18 s (75 k-points, spin-polarised, light settings) and 36 s (384 k-points) on 16 vCPUs.", "The learned potential PET-OMat, finite-difference Hessian to precondition DFT's relaxation, 3 runs (3 atoms): 8 to 11 s each on 4 vCPUs (AMD EPYC), summing to 28 s.", "VASP, vdW-DF-cx relaxation, 3 runs (3 atoms): from 53 s (196 k-points, 3 steps) to 61 s (320 k-points, 3 steps) on 16 vCPUs (AMD EPYC), summing to 2.8 min.", "VASP, vdW-DF-cx single point with band energies (3 atoms, 320 k-points, bands at 295 k-points): 46 s on 16 vCPUs (AMD EPYC).", "Together these used 73 vCPU-minutes."]}}